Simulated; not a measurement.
{"series": "W(CH3)6* → W(CH3)5* + CH3*, on the clean faces of conductors", "what_changes": "the face", "about": "These values are gathered from the members' own records, and the series may have further members that aren't given here. A pair of members is compared in the methods that have both. The methods disagree on it if two put it in opposite orders, each by more than any stated margin, and it's otherwise too close to tell if one is within that margin. Signs are counted likewise. A percentage is null where the mean size is within the margin. Agreement between methods doesn't show that they're right.", "quantities": [{"quantity": "the reaction's energy, in eV", "methods_and_checks": ["Plane-wave PAW DFT. rev-vdW-DF2 made the structures and vibrations, from starts that learned potentials proposed, and r²SCAN+rVV10, optB88-vdW and RPBE are single points on those structures. optB88-vdW is close kin to rev-vdW-DF2, so their agreement shows little, and RPBE has no dispersion, so it binds large fragments too weakly. A star marks what is adsorbed. Each fragment is alone in its cell on a clean face, where a film that grows is crowded and rough. Energies are electronic, with no zero-point energy unless they say so. Against 9 binding energies of H, O and small molecules on Ru, Rh and Ir, derived from measurements, the mean absolute error was 0.33 eV (29% of the mean size) in rev-vdW-DF2, 0.49 (43%) in r²SCAN+rVV10, 0.33 (29%) in optB88-vdW and 0.29 (25%) in RPBE. In rev-vdW-DF2, all of them were too strong. RPBE's error is mostly that of NH₃ and two alkanes, which it binds too weakly or not at all. In rev-vdW-DF2, 7 differences between them of over 0.2 eV (0.61 on average) were 25% off, and 100% had the right sign. So rev-vdW-DF2 missed our pass mark (0.2 eV and 25%, with differences under 50% off and 85% right in sign). Trends between faces are barely tested. No measured case had a halogen, a precursor or a large ligand, or was on Mo or a compound. In all 26 whole reactions that were checked against tabulated enthalpies (of metal halides, carbonyls and RuO₄), all four methods put the way from the gaseous precursor to the film too far uphill, by a mean 1.6 to 1.9 eV a molecule (47% to 57% of the mean size). Their spread doesn't show this error, and how it's shared among the steps is unknown."], "members": [{"member": "W(110)", "note": "W(CH3)6* is taken as it lands from the gas, with no full bond from its W to the slab. A form with one may be much lower, and may be the one in which it lands on another face.", "rev-vdW-DF2": -4.26, "r²SCAN+rVV10": -4.71, "optB88-vdW": -3.77, "RPBE": -3.08}, {"member": "tetragonal WSi₂(112)", "note": "W(CH3)6* is taken as it lands from the gas, with no full bond from its W to the slab. A form with one may be much lower, and may be the one in which it lands on another face.", "rev-vdW-DF2": -2.03, "r²SCAN+rVV10": -2.24, "optB88-vdW": -1.77, "RPBE": -1.31}], "agreement": {"margin": 0.05, "all methods but RPBE": {"on_each_member's_sign": {"agree": 2, "disagree": 0}, "on_each_pair's_order": {"agree": 1, "disagree": 0}}, "all methods": {"on_each_member's_sign": {"agree": 2, "disagree": 0}, "on_each_pair's_order": {"agree": 1, "disagree": 0}}, "r²SCAN+rVV10 against rev-vdW-DF2": {"on_each_member's_sign": {"agree": 2, "disagree": 0}, "on_each_pair's_order": {"agree": 1, "disagree": 0}, "mean_difference": -0.33, "mean_absolute_difference_as_percent_of_the_mean_size": 10.5, "mean_absolute_difference_in_changes_between_members_as_percent_of_their_mean_size": 10.8}, "optB88-vdW against rev-vdW-DF2": {"on_each_member's_sign": {"agree": 2, "disagree": 0}, "on_each_pair's_order": {"agree": 1, "disagree": 0}, "mean_difference": 0.375, "mean_absolute_difference_as_percent_of_the_mean_size": 11.9, "mean_absolute_difference_in_changes_between_members_as_percent_of_their_mean_size": 10.3}, "RPBE against rev-vdW-DF2": {"on_each_member's_sign": {"agree": 2, "disagree": 0}, "on_each_pair's_order": {"agree": 1, "disagree": 0}, "mean_difference": 0.95, "mean_absolute_difference_as_percent_of_the_mean_size": 30.2, "mean_absolute_difference_in_changes_between_members_as_percent_of_their_mean_size": 20.6}}}, {"quantity": "the barrier, as the rise from the reactants to the highest of them, the top and the products, in eV", "methods_and_checks": ["Plane-wave PAW DFT. rev-vdW-DF2 made the structures and vibrations, from starts that learned potentials proposed, and r²SCAN+rVV10, optB88-vdW and RPBE are single points on those structures. optB88-vdW is close kin to rev-vdW-DF2, so their agreement shows little, and RPBE has no dispersion, so it binds large fragments too weakly. A star marks what is adsorbed. Each fragment is alone in its cell on a clean face, where a film that grows is crowded and rough. Energies are electronic, with no zero-point energy unless they say so. Against 15 barriers of small molecules on Ru, Rh, Ir and NiAl, derived from measurements (three are those of functionals that match molecular beams, one of them RPBE), the mean absolute error was 0.41 eV (46% of the mean size) in rev-vdW-DF2, 0.50 (55%) in r²SCAN+rVV10, 0.35 (39%) in optB88-vdW and 0.16 (18%) in RPBE. On average rev-vdW-DF2 put the 7 from the gas 0.56 eV (77%) too low, the 5 splittings on the surface 0.29 eV (31%) too low and the 3 recombinations 0.28 eV (22%) too high. In rev-vdW-DF2, 29 differences between them of over 0.2 eV (0.87 on average) were 58% off, and 86% had the right sign. So rev-vdW-DF2 missed our pass mark (0.2 eV and 25%, with differences under 50% off and 85% right in sign). RPBE met it. Trends between faces are barely tested. No measured case had a halogen, a precursor or a large ligand, or was on Mo or a silicide. In all 26 whole reactions that were checked against tabulated enthalpies (of metal halides, carbonyls and RuO₄), all four methods put the way from the gaseous precursor to the film too far uphill, by a mean 1.6 to 1.9 eV a molecule (47% to 57% of the mean size). Their spread doesn't show this error, and how it's shared among the steps is unknown."], "members": [{"member": "W(110)", "note": "W(CH3)6* is taken as it lands from the gas, with no full bond from its W to the slab. A form with one may be much lower, and may be the one in which it lands on another face.", "rev-vdW-DF2": 0.04, "r²SCAN+rVV10": 0.02, "optB88-vdW": 0.09, "RPBE": 0.17}, {"member": "tetragonal WSi₂(112)", "note": "W(CH3)6* is taken as it lands from the gas, with no full bond from its W to the slab. A form with one may be much lower, and may be the one in which it lands on another face.", "rev-vdW-DF2": 0.11, "r²SCAN+rVV10": 0.05, "optB88-vdW": 0.17, "RPBE": 0.04}], "agreement": {"margin": 0.05, "all methods but RPBE": {"on_each_member's_sign": {"agree": 0, "disagree": 0, "too_close_to_tell": 2}, "on_each_pair's_order": {"agree": 0, "disagree": 0, "too_close_to_tell": 1}}, "all methods": {"on_each_member's_sign": {"agree": 0, "disagree": 0, "too_close_to_tell": 2}, "on_each_pair's_order": {"agree": 0, "disagree": 1}}, "r²SCAN+rVV10 against rev-vdW-DF2": {"on_each_member's_sign": {"agree": 0, "disagree": 0, "too_close_to_tell": 2}, "on_each_pair's_order": {"agree": 0, "disagree": 0, "too_close_to_tell": 1}, "mean_difference": -0.04, "mean_absolute_difference_as_percent_of_the_mean_size": 53.3, "mean_absolute_difference_in_changes_between_members_as_percent_of_their_mean_size": 57.1}, "optB88-vdW against rev-vdW-DF2": {"on_each_member's_sign": {"agree": 1, "disagree": 0, "too_close_to_tell": 1}, "on_each_pair's_order": {"agree": 1, "disagree": 0}, "mean_difference": 0.055, "mean_absolute_difference_as_percent_of_the_mean_size": 73.3, "mean_absolute_difference_in_changes_between_members_as_percent_of_their_mean_size": 14.3}, "RPBE against rev-vdW-DF2": {"on_each_member's_sign": {"agree": 0, "disagree": 0, "too_close_to_tell": 2}, "on_each_pair's_order": {"agree": 0, "disagree": 1}, "mean_difference": 0.03, "mean_absolute_difference_as_percent_of_the_mean_size": 133.3, "mean_absolute_difference_in_changes_between_members_as_percent_of_their_mean_size": 285.7}}}]}